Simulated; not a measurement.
{"formula": "Mg2Ag5", "space_group": "C2/c", "property": "plasma frequency and Fermi velocity", "method": {"name": "r²SCAN", "program": "The DFT code and BoltzTraP2 26.3.1", "known_error": "In our tests on 28 metals, its plasma frequencies missed the measured ones by 13% in the median and were mostly too high, most of all in the magnets Fe and FeSn, at 1.7 and 2.6 times the measured."}, "notes": ["BoltzTraP2 interpolated the bands from 14525 irreducible k-points. The sums over the Fermi surface are at 300 K, without spin–orbit coupling. The plasma frequency is Drude's, unscreened. All electrons are taken to have one mean free path λ, which isn't calculated. Correlations that make electrons heavier are left out."], "values": {"plasma_frequency_eV": 7.16, "rms_fermi_velocity_1e5_m_per_s": 11.4, "resistivity_times_mean_free_path_1e-16_ohm_m2": 11.5, "lowest_plasma_frequency_eV": 6.13, "highest_plasma_frequency_eV": 7.79, "resistivity_times_mean_free_path_along_best_axis_1e-16_ohm_m2": 9.88, "resistivity_times_mean_free_path_along_worst_axis_1e-16_ohm_m2": 15.3}, "structure": {"cell": {"a": 13.083, "b": 4.968, "c": 7.598, "beta": 94.09}, "sites": [["Mg", "8f", 0.0774, 0.1851, 0.1044], ["Ag", "4e", 0, 0.6796, 0.25], ["Ag", "8f", 0.1416, 0.3218, 0.4625], ["Ag", "8f", 0.2128, 0.176, 0.8193]], "relaxed_in": "r²SCAN", "starting_structure": "a calculated one from the Alexandria database"}, "ground_state": {"method": "r²SCAN", "program": "dft", "energy_above_hull_meV_per_atom": 22, "magnetic_order": "none"}, "notes_on_the_results": {"notes": ["The plasma frequency is 7.79 eV at 9° from [101], 7.46 along b and 6.13 at 20° from [10−1], with a root mean square of 7.16. On their own k-mesh, these sums have 0.26 states per eV and atom at the Fermi level.", "The resistivity times λ is 9.88 × 10⁻¹⁶ Ω m² at 8° from [101], 10.7 along b and 15.3 at 22° from [10−1], with a harmonic mean of 11.5."]}, "run_times": {"this_property": ["r²SCAN single point with band energies, 41 runs (14 atoms, 192 k-points): from 14 s (bands at 86 k-points) to 46 s (bands at 660 k-points) on 16 vCPUs (AMD EPYC), summing to 21 min.", "BoltzTraP2, band interpolation and Boltzmann transport, 4 runs (14 atoms): from 13 s (7 bands, 86 irreducible k-points) to 24 s (8 bands, 1,815 irreducible k-points) on 4 vCPUs (Intel Xeon), summing to 70 s.", "BoltzTraP2, band interpolation and Boltzmann transport, 2 runs (14 atoms, 8 bands): 79 s (5,139 irreducible k-points) and 11 min (14,525 irreducible k-points) on 32 vCPUs.", "Together these used 12 vCPU-hours."]}}